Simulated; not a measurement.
{"formula": "NaGeNbO5", "space_group": "C2/c", "property": "spin–orbit splittings at the band edges", "method": {"name": "r²SCAN with spin–orbit coupling", "program": "dft", "known_error": "In our tests on 11 semiconductors with no atom heavier than tellurium, r²SCAN's split-off energies were typically 5% under the measured ones (in Carrier and Wei, arXiv:cond-mat/0403409), while its gaps are usually too narrow, and its spin splittings have had only one test against measurement (Sakano et al., arXiv:1205.3005)."}, "notes": ["The bands, and so the gap, were made self-consistent with spin–orbit coupling, with no atom moved.", "The crystal has an inversion, which with time reversal keeps every level twofold, so no band's spins are split.", "The remaining notes are on the crystal's structure and ground state.", "In a wide-gap oxide of Ti, V, Nb, Ta, Mo or W, the gap in r²SCAN is typically 0 to 15% below the measured edge of absorption, by our tests."], "structure": {"cell": {"a": 6.843, "b": 8.936, "c": 7.411, "beta": 114.81}, "sites": [["Na", "4e", 0, 0.3264, 0.25], ["Ge", "4e", 0, 0.6828, 0.25], ["Nb", "4a", 0, 0, 0], ["O", "4e", 0, 0.0661, 0.25], ["O", "8f", 0.0986, 0.2057, 0.6123], ["O", "8f", 0.1957, 0.4383, 0.9115]], "relaxed_in": "r²SCAN", "starting_structure": "a calculated one from the Alexandria database"}, "values": {"r²SCAN_gap_without_the_coupling_eV": 3.43, "r²SCAN_gap_with_the_coupling_eV": 3.43, "valence_top_at": "Γ", "conduction_bottom_at": "Γ", "valence_spin_splitting_meV": 0, "valence_spin_splitting_coefficient_α_eV_Å": 0, "conduction_spin_splitting_meV": 0, "conduction_spin_splitting_coefficient_α_eV_Å": 0}, "ground_state": {"method": "r²SCAN", "program": "dft", "energy_above_hull_meV_per_atom": 0, "magnetic_order": "none"}, "notes_on_the_results": {"notes": ["Without the coupling, neither edge is a threefold level that lies clear of the other bands, so no split-off energy is given."]}, "run_times": {"this_property": ["r²SCAN+SOC single point with band energies (16 atoms, 48 k-points, with a search for the band edges over many further k-points): 18 s on 16 vCPUs (Intel Xeon)."]}}